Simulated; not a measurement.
{"formula": "LiCeCl5", "space_group": "C2/c", "property": "band gap", "method": {"name": "HSE06, without phonons or spin–orbit coupling, but for the values that name the coupling", "program": "dft", "known_error": "In our three tests on gaps that end in an empty f level, HSE06 without spin–orbit coupling lay 0 to 1.1 eV above the measured optical gap."}, "notes": ["The change that spin–orbit coupling makes to the gap is from HSE06 made self-consistent with it.", "Coordinates of k are in the reciprocal axes of the conventional cell."], "structure": {"cell": {"a": 10.239, "b": 8.859, "c": 10.141, "beta": 117.9}, "sites": [["Li", "4e", 0, 0.1506, 0.25], ["Ce", "4c", 0.25, 0.25, 0], ["Cl", "4e", 0, 0.6747, 0.25], ["Cl", "8f", 0.1203, 0.3163, 0.1585], ["Cl", "8f", 0.1665, 0.0295, 0.4737]], "relaxed_in": "r²SCAN+rVV10", "starting_structure": "a calculated one from the Alexandria database"}, "values": {"band_gap_eV": 2.92, "gap_type": "direct", "valence_top_at": "zone-boundary point k = (0.5, 0.5, −0.5)", "conduction_bottom_at": "zone-boundary point k = (0.5, 0.5, −0.5)", "least_direct_gap_eV": 2.92, "band_gap_with_spin_orbit_eV": 2.76, "least_direct_gap_with_spin_orbit_eV": 2.76}, "ground_state": {"method": "r²SCAN+rVV10", "program": "dft", "energy_above_hull_meV_per_atom": 73, "band_gap_eV": 1.69, "magnetic_order": "none"}, "run_times": {"this_property": ["HSE06 single point with band energies, 2 runs (14 atoms): 76 s (9 k-points, bands at 6 k-points) and 3.3 min (30 k-points, bands at 5 k-points) on 16 vCPUs (AMD EPYC).", "r²SCAN+SOC single point with band energies (14 atoms, 18 k-points, with a search for the band edges over many further k-points): 12 s on 16 vCPUs (AMD EPYC).", "HSE06+SOC single point with band energies (14 atoms, 9 k-points, bands at 1 k-point): 5.2 min on 16 vCPUs (AMD EPYC).", "r²SCAN single point (14 atoms, 30 k-points): 12 s on 4 vCPUs (AMD EPYC).", "r²SCAN single point (14 atoms, 120 k-points): 10 s on 16 vCPUs (AMD EPYC).", "r²SCAN single point with band energies, 3 runs (14 atoms, 30 k-points): from 8 s (bands at 43 k-points) to 10 s (bands at 32 k-points) on 16 vCPUs (AMD EPYC), summing to 26 s.", "Together these used 2.8 vCPU-hours."]}}